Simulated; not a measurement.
{"material": "amorphous Ta₀.₆Ti₀.₄O₂.₃ on Si", "family": "amorphous insulators on silicon, germanium and other cubic channels", "design": {"channel": "Si", "host": "Ta", "guest": "Ti", "share": 0.4, "nitrogen": 0}, "what": "one periodic stack of amorphous Ta₀.₆Ti₀.₄O₂.₃ and Si(001), with two interfaces", "formula": "Ta20Ti13O92Si88", "method": "A stack is periodic, with two abrupt interfaces on Si(001), and has no native oxide, interlayer, hydrogen or fixed charge. The insulator has just enough extra anions to take the electrons of the faces' cut bonds. The insulator was melted and quenched between the faces by the learned potential PET-MAD, with every mass set to 25 u, under restraints that keep the channel whole, its back bonds free of anions, the anions apart and the film unpolarised. Then r²SCAN relaxed it for up to about eight steps at one k-point, with the channel's inner planes held, and lined up the two sides by the potentials at their atoms. The insulator's edges are medians over 6 cells of the glass alone, which PET-MAD quenched and r²SCAN relaxed. They are from PBE0 with 1/ε∞ of exact exchange, in one snapshot of PET-MAD's zero-point and 300 K vibrations. The channel's edges are HSE06's at r²SCAN's lattice, with the valence edge raised as spin–orbit coupling raises r²SCAN's. The code is our DFT code, but for the channel's lattice and spin–orbit shift and the glass's ε∞, which are VASP's.", "check_against_measurements": {"summary": "This method failed its check, against internal photoemission from one group on 12 channels and photoemission from seven groups on silicon. Between channels, a change in the insulator's conduction edge over the channel's valence edge was 0.68 eV off (root mean square), where 0.5 was allowed and predicting no change gives 0.70. A change of insulator was 0.69 eV off for electrons, against 0.64, and 0.87 for holes, against 0.92. Without silica, both were about twice as far off as predicting no change. Against internal photoemission, the conduction edges of insulators other than silica lay 0.5 eV too low on silicon, on average, and 0.5 eV too high on germanium. Barriers for holes were 0.7 eV too high on average, and Al₂O₃'s and HfO₂'s on silicon 0.9 to 2.3 eV too high. Nine of the alloy channels weren't compared, SiGe among them. The channel's gap, which the barrier for electrons subtracts, is unchecked, as are the density, the permittivity and the bonds.", "properties": {}}, "caveats": ["The potential feels no long-range field, and it sets where the ions near the interface end up, and so the interface's dipole. Melting eight pairs again in r²SCAN moved their mean barriers by up to 0.7 eV, and the standard errors leave that out.", "A stack has a gap if r²SCAN gives it over 0.3 eV at its one k-point. The others are averaged in, and the mean is unsound if they are the majority.", "By our own rule, a cell is partly crystallised if its cations' strongest Bragg peak is over half a perfect crystal's. Glassy ones have 0.15 to 0.4 of it, and some lie between.", "The hybrid's gaps of these glasses can miss those of real films by about 2 eV either way. Silica's is 9.9 eV against a measured 8.9 (Afanas'ev and Stesmans, 2000)."], "against_photoemission": "This very pair wasn't compared. In the check's Ta₂O₅ on Si, the barrier for holes is 0.53 eV above one group's measured value. This design may miss by another amount.", "this_stack": {"electron_barrier_ev": 0.632, "hole_barrier_ev": 3.553, "r2scan_gap_at_one_k_point_ev": 0.921}, "mean_of_all_stacks": {"electron_barrier_ev": 0.389, "hole_barrier_ev": 3.796, "percent_with_a_gap": 50.0}, "partly_crystallised": false, "strongest_bragg_peak_of_the_cations": 0.292, "mean_atom_of_the_channel_faces": {"bonds_to_insulator_anions": 2.0, "bonds_to_insulator_cations": 0.0, "bonds_along_the_face": 0.0, "share_with_under_four_bonds": 0.0}, "largest_force_left_ev_angstrom": 0.108, "quench_ps": 14.1, "structure_from_learned_potential": {"lattice_angstrom": [[10.88, 0.0, 0.0], [0.0, 10.88, 0.0], [0.0, 0.0, 33.39]], "sites_fractional": [["Si", 0.9709, 0.9776, 0.4039], ["Si", 0.2655, 0.2629, 0.4064], ["Si", 0.0188, 0.5236, 0.4091], ["Si", 0.219, 0.7371, 0.4084], ["Si", 0.5241, 0.0313, 0.4049], ["Si", 0.7271, 0.2384, 0.4063], ["Si", 0.4687, 0.4685, 0.4027], ["Si", 0.7676, 0.7713, 0.4054], ["Si", 0.1219, 0.3762, 0.3684], ["Si", 0.3739, 0.1262, 0.3652], ["Si", 0.1192, 0.8744, 0.3654], ["Si", 0.3666, 0.6275, 0.3686], ["Si", 0.6196, 0.3726, 0.3641], ["Si", 0.8698, 0.1286, 0.3665], ["Si", 0.6231, 0.8777, 0.3666], ["Si", 0.8742, 0.624, 0.3673], ["Si", 0.9996, 0.251, 0.3268], ["Si", 0.2487, 0.9984, 0.3261], ["Si", 0.997, 0.7476, 0.3251], ["Si", 0.2473, 0.4998, 0.3264], ["Si", 0.4982, 0.2476, 0.3239], ["Si", 0.7489, 0.0006, 0.3253], ["Si", 0.4968, 0.7488, 0.3273], ["Si", 0.7493, 0.5, 0.3263], ["Si", 0.125, 0.125, 0.2851], ["Si", 0.375, 0.375, 0.2851], ["Si", 0.125, 0.625, 0.2851], ["Si", 0.375, 0.875, 0.2851], ["Si", 0.625, 0.125, 0.2851], ["Si", 0.875, 0.375, 0.2851], ["Si", 0.625, 0.625, 0.2851], ["Si", 0.875, 0.875, 0.2851], ["Si", 0.0, 0.0, 0.2444], ["Si", 0.25, 0.25, 0.2444], ["Si", 0.0, 0.5, 0.2444], ["Si", 0.25, 0.75, 0.2444], ["Si", 0.5, 0.0, 0.2444], ["Si", 0.75, 0.25, 0.2444], ["Si", 0.5, 0.5, 0.2444], ["Si", 0.75, 0.75, 0.2444], ["Si", 0.125, 0.375, 0.2036], ["Si", 0.375, 0.125, 0.2036], ["Si", 0.125, 0.875, 0.2036], ["Si", 0.375, 0.625, 0.2036], ["Si", 0.625, 0.375, 0.2036], ["Si", 0.875, 0.125, 0.2036], ["Si", 0.625, 0.875, 0.2036], ["Si", 0.875, 0.625, 0.2036], ["Si", 0.0, 0.25, 0.1629], ["Si", 0.25, 0.0, 0.1629], ["Si", 0.0, 0.75, 0.1629], ["Si", 0.25, 0.5, 0.1629], ["Si", 0.5, 0.25, 0.1629], ["Si", 0.75, 0.0, 0.1629], ["Si", 0.5, 0.75, 0.1629], ["Si", 0.75, 0.5, 0.1629], ["Si", 0.125, 0.125, 0.1222], ["Si", 0.375, 0.375, 0.1222], ["Si", 0.125, 0.625, 0.1222], ["Si", 0.375, 0.875, 0.1222], ["Si", 0.625, 0.125, 0.1222], ["Si", 0.875, 0.375, 0.1222], ["Si", 0.625, 0.625, 0.1222], ["Si", 0.875, 0.875, 0.1222], ["Si", 0.9995, 0.0011, 0.0831], ["Si", 0.254, 0.2475, 0.0805], ["Si", 0.0016, 0.4969, 0.0791], ["Si", 0.2516, 0.7482, 0.0805], ["Si", 0.5017, 0.9986, 0.0793], ["Si", 0.751, 0.2491, 0.0803], ["Si", 0.4987, 0.5011, 0.0819], ["Si", 0.7537, 0.7439, 0.0805], ["Si", 0.1298, 0.3706, 0.0387], ["Si", 0.3781, 0.1241, 0.0373], ["Si", 0.1216, 0.876, 0.0431], ["Si", 0.3751, 0.6213, 0.0392], ["Si", 0.6228, 0.3765, 0.0415], ["Si", 0.8805, 0.1236, 0.0406], ["Si", 0.6284, 0.8685, 0.0398], ["Si", 0.8756, 0.6175, 0.0366], ["Si", 0.0258, 0.2239, 0.9984], ["Si", 0.2253, 0.0147, 0.0012], ["Si", 0.9848, 0.7701, 0.0005], ["Si", 0.2717, 0.4769, 0.997], ["Si", 0.4841, 0.2756, 0.9983], ["Si", 0.7794, 0.9731, 0.0023], ["Si", 0.5232, 0.7228, 0.9991], ["Si", 0.7243, 0.5106, 0.9966], ["O", 0.963, 0.4692, 0.4502], ["O", 0.8521, 0.4711, 0.5279], ["O", 0.7192, 0.9823, 0.531], ["O", 0.2051, 0.4044, 0.6781], ["O", 0.5614, 0.2137, 0.8803], ["Ta", 0.8914, 0.355, 0.4892], ["O", 0.4248, 0.0468, 0.7353], ["O", 0.7597, 0.93, 0.6743], ["O", 0.2453, 0.9022, 0.6931], ["O", 0.6958, 0.968, 0.8791], ["O", 0.7281, 0.0359, 0.9622], ["Ta", 0.9626, 0.626, 0.7545], ["O", 0.2586, 0.8162, 0.4478], ["O", 0.8717, 0.1234, 0.8155], ["Ta", 0.7286, 0.7694, 0.6904], ["O", 0.7311, 0.4112, 0.6899], ["O", 0.5394, 0.5149, 0.4423], ["Ta", 0.7766, 0.0029, 0.794], ["Ti", 0.5865, 0.6395, 0.4733], ["O", 0.0162, 0.3222, 0.8716], ["Ta", 0.2888, 0.946, 0.7454], ["O", 0.8239, 0.7027, 0.7316], ["O", 0.6031, 0.9909, 0.6084], ["O", 0.4667, 0.7728, 0.9578], ["O", 0.5589, 0.3209, 0.7374], ["O", 0.3773, 0.3747, 0.9851], ["O", 0.6607, 0.7456, 0.5689], ["O", 0.6393, 0.5678, 0.5179], ["Ta", 0.1221, 0.6285, 0.9173], ["O", 0.8592, 0.9447, 0.5979], ["O", 0.0828, 0.802, 0.628], ["O", 0.7035, 0.4984, 0.6035], ["O", 0.3408, 0.0179, 0.8049], ["Ta", 0.163, 0.3758, 0.7342], ["O", 0.344, 0.4242, 0.8209], ["O", 0.3054, 0.5073, 0.7372], ["Ti", 0.5108, 0.7189, 0.7629], ["O", 0.0168, 0.7246, 0.8794], ["O", 0.8196, 0.2182, 0.5188], ["Ta", 0.8468, 0.0816, 0.552], ["O", 0.4737, 0.4497, 0.6588], ["O", 0.3684, 0.367, 0.4183], ["O", 0.7094, 0.6811, 0.8715], ["Ti", 0.6062, 0.9006, 0.5621], ["O", 0.245, 0.0068, 0.5015], ["O", 0.6247, 0.6187, 0.9862], ["O", 0.2851, 0.9964, 0.8876], ["O", 0.0121, 0.4835, 0.7292], ["O", 0.0839, 0.2234, 0.7282], ["O", 0.2153, 0.5309, 0.9561], ["Ti", 0.6348, 0.3519, 0.9166], ["Ta", 0.3756, 0.8949, 0.4845], ["Ta", 0.905, 0.3648, 0.9117], ["Ta", 0.7058, 0.549, 0.8338], ["O", 0.6004, 0.6987, 0.8089], ["Ti", 0.1607, 0.7667, 0.6749], ["O", 0.8801, 0.871, 0.9874], ["O", 0.1262, 0.1183, 0.9852], ["O", 0.3549, 0.7956, 0.7631], ["Ta", 0.0027, 0.1325, 0.7693], ["O", 0.9003, 0.6854, 0.567], ["O", 0.5065, 0.4329, 0.8931], ["Ta", 0.2241, 0.0664, 0.8422], ["O", 0.1172, 0.4227, 0.7913], ["O", 0.8312, 0.8559, 0.8213], ["Ta", 0.1119, 0.11, 0.4861], ["O", 0.8711, 0.8738, 0.4176], ["O", 0.846, 0.7179, 0.6481], ["O", 0.2807, 0.6562, 0.6636], ["Ta", 0.1672, 0.3712, 0.8415], ["Ti", 0.995, 0.8129, 0.8365], ["Ti", 0.7356, 0.0485, 0.6354], ["O", 0.5625, 0.2482, 0.9572], ["O", 0.2854, 0.2391, 0.8615], ["Ti", 0.5087, 0.0832, 0.7822], ["O", 0.0627, 0.7167, 0.7151], ["O", 0.5984, 0.8097, 0.7279], ["O", 0.7619, 0.4351, 0.8744], ["O", 0.1325, 0.008, 0.7598], ["O", 0.8046, 0.1651, 0.5989], ["Ti", 0.3312, 0.51, 0.6818], ["O", 0.4836, 0.8227, 0.8755], ["O", 0.4642, 0.9848, 0.4477], ["O", 0.4813, 0.2317, 0.8045], ["O", 0.7666, 0.2331, 0.9118], ["O", 0.0548, 0.7218, 0.9613], ["O", 0.9726, 0.2818, 0.9572], ["O", 0.1721, 0.5104, 0.8734], ["O", 0.2158, 0.1917, 0.4459], ["O", 0.4563, 0.738, 0.4812], ["O", 0.5989, 0.9539, 0.8076], ["Ti", 0.4552, 0.3241, 0.8543], ["O", 0.6265, 0.1323, 0.4191], ["Ta", 0.7539, 0.5917, 0.5605], ["O", 0.6205, 0.6559, 0.6654], ["O", 0.7847, 0.3044, 0.4457], ["Ti", 0.6324, 0.4942, 0.6553], ["O", 0.3099, 0.2931, 0.753], ["O", 0.8337, 0.5597, 0.7969], ["O", 0.0442, 0.7114, 0.7959], ["O", 0.1099, 0.1883, 0.8133], ["O", 0.4602, 0.9133, 0.5343], ["Ta", 0.3715, 0.8682, 0.9207], ["Ta", 0.7154, 0.2598, 0.7202], ["O", 0.5757, 0.4403, 0.8153], ["O", 0.1203, 0.6297, 0.4207], ["O", 0.4949, 0.0087, 0.9284], ["Ta", 0.4414, 0.406, 0.7696], ["O", 0.7089, 0.7191, 0.4466], ["O", 0.7016, 0.1645, 0.6745], ["O", 0.2559, 0.7418, 0.9074], ["O", 0.0097, 0.0582, 0.5312], ["O", 0.0915, 0.9522, 0.839], ["O", 0.8651, 0.2436, 0.7466], ["O", 0.6653, 0.1117, 0.7588], ["O", 0.0216, 0.0309, 0.447], ["O", 0.5145, 0.5622, 0.7477], ["Ta", 0.6404, 0.0827, 0.9156], ["O", 0.9744, 0.5155, 0.9221], ["Ti", 0.6293, 0.8212, 0.8535], ["Ti", 0.9269, 0.7919, 0.6093], ["O", 0.893, 0.9936, 0.7529], ["O", 0.045, 0.2736, 0.4952], ["O", 0.2778, 0.9356, 0.9647], ["O", 0.7468, 0.4383, 0.9538]]}, "structure_after_r2scan": {"lattice_angstrom": [[10.88, 0.0, 0.0], [0.0, 10.88, 0.0], [0.0, 0.0, 33.39]], "sites_fractional": [["Si", 0.9726, 0.9749, 0.4041], ["Si", 0.2688, 0.2637, 0.4066], ["Si", 0.0217, 0.5242, 0.4092], ["Si", 0.2211, 0.7342, 0.4085], ["Si", 0.5275, 0.0302, 0.4048], ["Si", 0.7285, 0.2357, 0.4066], ["Si", 0.4702, 0.4672, 0.4029], ["Si", 0.7691, 0.7724, 0.4058], ["Si", 0.1234, 0.3759, 0.369], ["Si", 0.3753, 0.1251, 0.3658], ["Si", 0.1214, 0.8728, 0.3659], ["Si", 0.3691, 0.6266, 0.3689], ["Si", 0.6216, 0.3719, 0.3647], ["Si", 0.8723, 0.1277, 0.3672], ["Si", 0.6252, 0.8773, 0.3666], ["Si", 0.875, 0.6238, 0.3681], ["Si", 0.0005, 0.2512, 0.3268], ["Si", 0.2491, 0.9984, 0.3261], ["Si", 0.9972, 0.7475, 0.3252], ["Si", 0.2482, 0.4998, 0.3264], ["Si", 0.499, 0.2476, 0.3241], ["Si", 0.7501, 0.0012, 0.3253], ["Si", 0.4977, 0.7491, 0.3271], ["Si", 0.7499, 0.5002, 0.3264], ["Si", 0.125, 0.125, 0.2851], ["Si", 0.375, 0.375, 0.2851], ["Si", 0.125, 0.625, 0.2851], ["Si", 0.375, 0.875, 0.2851], ["Si", 0.625, 0.125, 0.2851], ["Si", 0.875, 0.375, 0.2851], ["Si", 0.625, 0.625, 0.2851], ["Si", 0.875, 0.875, 0.2851], ["Si", 0.0, 0.0, 0.2444], ["Si", 0.25, 0.25, 0.2444], ["Si", 0.0, 0.5, 0.2444], ["Si", 0.25, 0.75, 0.2444], ["Si", 0.5, 0.0, 0.2444], ["Si", 0.75, 0.25, 0.2444], ["Si", 0.5, 0.5, 0.2444], ["Si", 0.75, 0.75, 0.2444], ["Si", 0.125, 0.375, 0.2036], ["Si", 0.375, 0.125, 0.2036], ["Si", 0.125, 0.875, 0.2036], ["Si", 0.375, 0.625, 0.2036], ["Si", 0.625, 0.375, 0.2036], ["Si", 0.875, 0.125, 0.2036], ["Si", 0.625, 0.875, 0.2036], ["Si", 0.875, 0.625, 0.2036], ["Si", 0.0, 0.25, 0.1629], ["Si", 0.25, 0.0, 0.1629], ["Si", 0.0, 0.75, 0.1629], ["Si", 0.25, 0.5, 0.1629], ["Si", 0.5, 0.25, 0.1629], ["Si", 0.75, 0.0, 0.1629], ["Si", 0.5, 0.75, 0.1629], ["Si", 0.75, 0.5, 0.1629], ["Si", 0.125, 0.125, 0.1222], ["Si", 0.375, 0.375, 0.1222], ["Si", 0.125, 0.625, 0.1222], ["Si", 0.375, 0.875, 0.1222], ["Si", 0.625, 0.125, 0.1222], ["Si", 0.875, 0.375, 0.1222], ["Si", 0.625, 0.625, 0.1222], ["Si", 0.875, 0.875, 0.1222], ["Si", 0.999, 0.0023, 0.0834], ["Si", 0.2533, 0.2488, 0.0808], ["Si", 0.0012, 0.4981, 0.0798], ["Si", 0.2506, 0.7497, 0.0812], ["Si", 0.5011, 0.9997, 0.0802], ["Si", 0.7507, 0.2499, 0.0812], ["Si", 0.4976, 0.5026, 0.0826], ["Si", 0.7532, 0.7452, 0.081], ["Si", 0.1294, 0.3742, 0.0393], ["Si", 0.3792, 0.1261, 0.038], ["Si", 0.1226, 0.878, 0.0436], ["Si", 0.3747, 0.6249, 0.04], ["Si", 0.624, 0.379, 0.0429], ["Si", 0.8801, 0.1272, 0.0411], ["Si", 0.6284, 0.872, 0.0409], ["Si", 0.8773, 0.6207, 0.0375], ["Si", 0.0264, 0.2272, 0.9999], ["Si", 0.225, 0.0189, 0.0029], ["Si", 0.9844, 0.7746, 0.002], ["Si", 0.2728, 0.4802, 0.9989], ["Si", 0.4841, 0.2808, 0.0007], ["Si", 0.7799, 0.9759, 0.0041], ["Si", 0.5244, 0.7261, 0.0014], ["Si", 0.7243, 0.5157, 0.9994], ["O", 0.9644, 0.4687, 0.4504], ["O", 0.8606, 0.4675, 0.529], ["O", 0.7303, 0.9783, 0.5305], ["O", 0.2049, 0.398, 0.6773], ["O", 0.5607, 0.2206, 0.8821], ["Ta", 0.8958, 0.353, 0.4886], ["O", 0.4269, 0.0496, 0.7364], ["O", 0.7648, 0.9239, 0.6749], ["O", 0.2542, 0.8981, 0.6942], ["O", 0.6974, 0.9749, 0.882], ["O", 0.7267, 0.0415, 0.9644], ["Ta", 0.9708, 0.627, 0.757], ["O", 0.2636, 0.8128, 0.4479], ["O", 0.873, 0.1273, 0.8152], ["Ta", 0.7339, 0.7653, 0.692], ["O", 0.7312, 0.4091, 0.6886], ["O", 0.5425, 0.5124, 0.4428], ["Ta", 0.7785, 0.0059, 0.7943], ["Ti", 0.5885, 0.637, 0.4735], ["O", 0.021, 0.33, 0.8726], ["Ta", 0.2919, 0.9476, 0.7463], ["O", 0.8342, 0.7021, 0.7329], ["O", 0.6088, 0.9859, 0.6082], ["O", 0.4666, 0.7796, 0.9604], ["O", 0.5623, 0.3261, 0.7386], ["O", 0.3776, 0.3782, 0.9863], ["O", 0.6693, 0.7442, 0.5682], ["O", 0.6467, 0.5638, 0.5175], ["Ta", 0.1259, 0.6355, 0.9194], ["O", 0.8619, 0.938, 0.5992], ["O", 0.0812, 0.8028, 0.6312], ["O", 0.7058, 0.4982, 0.6032], ["O", 0.3399, 0.0253, 0.8056], ["Ta", 0.1667, 0.38, 0.734], ["O", 0.3496, 0.432, 0.822], ["O", 0.3164, 0.5053, 0.7331], ["Ti", 0.5159, 0.7268, 0.7668], ["O", 0.0202, 0.7331, 0.8809], ["O", 0.8241, 0.2177, 0.5208], ["Ta", 0.855, 0.0803, 0.5521], ["O", 0.4767, 0.4449, 0.6563], ["O", 0.3696, 0.3679, 0.4198], ["O", 0.7156, 0.6862, 0.8748], ["Ti", 0.614, 0.8993, 0.5607], ["O", 0.2499, 0.0036, 0.5017], ["O", 0.6247, 0.6222, 0.9876], ["O", 0.2904, 0.001, 0.8873], ["O", 0.0155, 0.4851, 0.7297], ["O", 0.0876, 0.2282, 0.729], ["O", 0.2169, 0.5367, 0.9578], ["Ti", 0.6388, 0.3587, 0.9202], ["Ta", 0.3796, 0.8908, 0.4844], ["Ta", 0.9099, 0.371, 0.913], ["Ta", 0.7115, 0.5555, 0.8365], ["O", 0.6065, 0.7039, 0.8124], ["Ti", 0.1662, 0.7648, 0.6759], ["O", 0.8796, 0.8743, 0.9883], ["O", 0.1261, 0.1217, 0.9866], ["O", 0.3587, 0.8014, 0.7667], ["Ta", 0.0057, 0.1347, 0.7693], ["O", 0.908, 0.6806, 0.5684], ["O", 0.5136, 0.4422, 0.8952], ["Ta", 0.2262, 0.0758, 0.8437], ["O", 0.1248, 0.4379, 0.7914], ["O", 0.8317, 0.8631, 0.8244], ["Ta", 0.1188, 0.1078, 0.4855], ["O", 0.8725, 0.8737, 0.4194], ["O", 0.8462, 0.7079, 0.6494], ["O", 0.2801, 0.6507, 0.6611], ["Ta", 0.1707, 0.3808, 0.8419], ["Ti", 0.9977, 0.8214, 0.8383], ["Ti", 0.7404, 0.0425, 0.6347], ["O", 0.5644, 0.2546, 0.9594], ["O", 0.2852, 0.2478, 0.8617], ["Ti", 0.5097, 0.0878, 0.7837], ["O", 0.0754, 0.7152, 0.7177], ["O", 0.6096, 0.8102, 0.7317], ["O", 0.7686, 0.4418, 0.8767], ["O", 0.1339, 0.0104, 0.7597], ["O", 0.8153, 0.1583, 0.601], ["Ti", 0.3319, 0.5034, 0.678], ["O", 0.4905, 0.828, 0.8784], ["O", 0.4699, 0.9785, 0.4477], ["O", 0.4855, 0.237, 0.8057], ["O", 0.7664, 0.2401, 0.9135], ["O", 0.0561, 0.7284, 0.9624], ["O", 0.9745, 0.2858, 0.9581], ["O", 0.175, 0.5172, 0.8743], ["O", 0.2213, 0.1917, 0.4467], ["O", 0.4574, 0.7318, 0.4839], ["O", 0.6, 0.9599, 0.8094], ["Ti", 0.4644, 0.3359, 0.8558], ["O", 0.6276, 0.1315, 0.4204], ["Ta", 0.7609, 0.5881, 0.5596], ["O", 0.6194, 0.6525, 0.6692], ["O", 0.7868, 0.2988, 0.4467], ["Ti", 0.6349, 0.494, 0.6541], ["O", 0.3094, 0.298, 0.7564], ["O", 0.8411, 0.5657, 0.8002], ["O", 0.048, 0.7212, 0.7975], ["O", 0.11, 0.1965, 0.8125], ["O", 0.4692, 0.9143, 0.534], ["Ta", 0.3742, 0.8748, 0.923], ["Ta", 0.7156, 0.2577, 0.7191], ["O", 0.5808, 0.4431, 0.8185], ["O", 0.123, 0.6284, 0.4227], ["O", 0.4944, 0.0165, 0.9306], ["Ta", 0.4446, 0.4087, 0.7711], ["O", 0.7082, 0.7215, 0.4473], ["O", 0.6994, 0.1576, 0.6751], ["O", 0.2594, 0.7473, 0.9092], ["O", 0.0165, 0.0579, 0.5324], ["O", 0.0906, 0.9636, 0.8401], ["O", 0.8662, 0.2419, 0.7448], ["O", 0.6663, 0.1159, 0.7599], ["O", 0.027, 0.0277, 0.4474], ["O", 0.5153, 0.5697, 0.7539], ["Ta", 0.6404, 0.0902, 0.9182], ["O", 0.9788, 0.521, 0.9234], ["Ti", 0.6363, 0.8271, 0.8567], ["Ti", 0.9273, 0.7858, 0.6107], ["O", 0.8951, 0.9932, 0.7536], ["O", 0.0465, 0.2704, 0.495], ["O", 0.2761, 0.9421, 0.9652], ["O", 0.7494, 0.4436, 0.9563]]}, "definitions": "The barrier for holes is the channel's valence edge less the insulator's, and that for electrons is the insulator's conduction edge less the channel's. By our own rule, the glass's valence edge passes over one filled level for every 20 anions, which in oxides usually puts it 0.2 to 0.7 eV under the highest, and with nitrogen can put it further. Its conduction edge passes over up to as many empty levels that are spread over fewer than ten atoms.", "run_times": ["r²SCAN and HSE06 on the channel's crystal in our DFT code (8 atoms): 26 s on 16 vCPUs (Intel Xeon).", "melt, quench and vibrations of the glass with PET-MAD, 6 runs (99 atoms): 1,526 to 2,087 s each on 4 vCPUs (AMD EPYC).", "r²SCAN relaxation of the glass in our DFT code, 6 runs (99 atoms): 142 to 1,364 s each on 16 vCPUs (AMD EPYC, Intel Xeon).", "levels of the glass in our DFT code, once with HSE06 and twice with dielectric-dependent PBE0, 6 runs (99 atoms): 264 to 452 s each on 16 vCPUs (AMD EPYC, Intel Xeon).", "melt and quench of the insulator on the channel with PET-MAD, 10 runs (213 atoms): 914 to 1,287 s each on 16 vCPUs (AMD EPYC, Intel Xeon).", "r²SCAN relaxation of the stack in our DFT code, 10 runs (213 atoms): 122 to 420 s each on 16 vCPUs (AMD EPYC, Intel Xeon)."]}